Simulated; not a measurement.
{"formula": "AgPuF6", "space_group": "P-31c", "property": "magnetic ground state among collinear orders", "method": {"name": "r²SCAN+U (U = 1 eV on Pu)", "program": "dft", "known_error": "Our tests don't give its error for the magnetic order of a compound of Np or Pu, and it can choose the wrong order, or give one to a crystal that really has none."}, "notes": ["The moments are spins alone, and a site's is that within a sphere whose radius is about 0.4 of its atom's shortest bond.", "The values with spin–orbit coupling rest on a further run, with no atom moved and the spins started along c. All the others leave it out. A small change in an actinide's spin doesn't show that the coupling matters little.", "The moments on plutonium are the spins alone, without the orbital moment, which opposes the spin and is usually as large or larger. The real moments on plutonium, and their order, may be quite different, or they may vanish."], "caution": "Some of these results are doubtful; see the notes after them.", "structure": {"cell": {"a": 5.544, "c": 10.979}, "sites": [["Ag", "2c", "1/3", "2/3", 0.25], ["Pu", "2b", 0, 0, 0], ["F", "12i", 0.0371, 0.3202, 0.1119]], "relaxed_in": "r²SCAN+U (U = 1 eV on Pu)", "starting_structure": "a calculated one from the Alexandria database"}, "values": {"magnetic_order": "ferromagnetic", "kind_of_order_is_decided_in_this_method": false, "net_moment_μB_per_formula_unit": 3.0, "magnetisation_T": 0.24, "site_moments_μB": {"Ag": -0.12, "Pu": 2.83}, "with_spin_orbit": {"sizes_of_spin_moments_μB": {"Pu": 2.65}, "net_spin_moment_μB_per_formula_unit": 2.85}, "without_it_on_the_same_k_points": {"sizes_of_spin_moments_μB": {"Pu": 2.83}, "net_spin_moment_μB_per_formula_unit": 3.0}, "list_of_orders": [{"order": "spins opposed in all of the Pu–Pu pairs at 5.49 Å and none at 5.54 Å", "energy_meV_per_magnetic_atom": -0.1}, {"order": "spins opposed in half of the Pu–Pu pairs at 5.49 Å and none at 5.54 Å", "energy_meV_per_magnetic_atom": -0.1}, {"order": "parallel spins", "energy_meV_per_magnetic_atom": 0}, {"order": "spins opposed in none of the Pu–Pu pairs at 5.49 Å and 2/3 at 5.54 Å", "energy_meV_per_magnetic_atom": 0.0}]}, "ground_state": {"method": "r²SCAN+U", "program": "dft", "energy_above_hull_meV_per_atom": 96}, "notes_on_the_results": {"notes": ["By their coarse meshes of k-points, the list's energies can be several meV off.", "The lowest orders that were compared lie within 1 meV per magnetic atom of each other, so in this method the crystal would order only below about 10 K, if at all, unless other pairs of spins couple more strongly.", "Another structure of this formula, one built by analogy with a form of AgUF₆, in space group P4_2/mcm, lies 9 meV per atom below the crystal.", "The magnetic order is undecided, since the lowest states are too close to rank with confidence. One of them has opposed spins and no net moment, and the values are for another.", "This is the lowest state found from seven collinear starts. The list's distances and energies, per Pu, are from rougher runs with fewer k-points, on the structure relaxed from parallel spins. With the full k-points, and relaxed only where that promised a gain, the best other state lies within 0.1 meV per Pu of it. The gap depends on the order: in r²SCAN+U and on the same k-points, another state, with opposed spins and no net moment, has a gap that is 0.09 eV wider. The list leaves out further states, from +0.2 up.", "The electrons with a U may settle in several states, and this is the lowest that a search found in this cell."]}}